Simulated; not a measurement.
{"formula": "CaMg2Ag4Zn", "space_group": "R-3m", "property": "plasma frequency and Fermi velocity", "method": {"name": "r²SCAN", "program": "The DFT code and BoltzTraP2 26.3.1", "known_error": "In our tests on 28 metals, its plasma frequencies missed the measured ones by 13% in the median and were mostly too high, most of all in the magnets Fe and FeSn, at 1.7 and 2.6 times the measured."}, "notes": ["BoltzTraP2 interpolated the bands from 396 irreducible k-points. The sums over the Fermi surface are at 300 K, without spin–orbit coupling. The plasma frequency is Drude's, unscreened. All electrons are taken to have one mean free path λ, which isn't calculated. Correlations that make electrons heavier are left out."], "values": {"plasma_frequency_eV": 6.31, "rms_fermi_velocity_1e5_m_per_s": 9.44, "resistivity_times_mean_free_path_1e-16_ohm_m2": 12.2, "lowest_plasma_frequency_eV": 5.77, "highest_plasma_frequency_eV": 6.57, "resistivity_times_mean_free_path_along_best_axis_1e-16_ohm_m2": 11.4, "resistivity_times_mean_free_path_along_worst_axis_1e-16_ohm_m2": 14.3}, "structure": {"cell": {"a": 4.619, "c": 25.781}, "sites": [["Ca", "3a", 0, 0, 0], ["Mg", "6c", 0, 0, 0.2397], ["Ag", "6c", 0, 0, 0.1298], ["Ag", "6c", 0, 0, 0.3993], ["Zn", "3b", 0, 0, 0.5]], "relaxed_in": "r²SCAN", "starting_structure": "a calculated one from the Alexandria database"}, "ground_state": {"method": "r²SCAN", "program": "dft", "energy_above_hull_meV_per_atom": 88, "magnetic_order": "none"}, "notes_on_the_results": {"notes": ["The plasma frequency is 6.57 eV in the ab plane and 5.77 along c, with a root mean square of 6.31. On their own k-mesh, these sums have 0.34 states per eV and atom at the Fermi level.", "The resistivity times λ is 11.4 × 10⁻¹⁶ Ω m² in the ab plane and 14.3 along c, with a harmonic mean of 12.2."]}, "run_times": {"this_property": ["r²SCAN single point with band energies (8 atoms, 338 k-points, bands at 58 k-points): 38 s on 4 vCPUs (Intel Xeon).", "r²SCAN single point with band energies, 4 runs (8 atoms, 338 k-points): from 9 s (bands at 144 k-points) to 22 s (bands at 320 k-points) on 16 vCPUs (AMD EPYC), summing to 66 s.", "BoltzTraP2, band interpolation and Boltzmann transport, 3 runs (8 atoms, 6 bands): from 16 s (396 irreducible k-points) to 22 s (58 irreducible k-points) on 4 vCPUs (AMD EPYC), summing to 58 s.", "Together these used 24 vCPU-minutes."]}}